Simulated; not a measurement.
{"material": "amorphous SiO₂/largely crystalline HfO₂ with an oxide layer of Te", "family": "dipole layers between amorphous silica and largely crystalline hafnia", "design": {"dopant": "Te", "codopant": null, "share": 50}, "added_cations_1e14_per_cm2": {"Te": 7.26}, "method": "Learned potentials made this structure. NEP89 quenched the two films, and PET-MAD relaxed them, and then, with every mass set to 25 u, melted the middle of the stack at 5000 K, held it at 3200 K for 4.5 ps, cooled it to 1400 K in 9 ps and then to 100 K, and relaxed it. r²SCAN at 500 eV (PAW, Γ point, dipole correction) then relaxed it for up to 12 steps, towards 0.12 eV/Å. Atoms tagged 0 stayed where the potentials put them, and those tagged 2 moved as one body. The undoped stacks' and crystalline oxides' values were calculated beforehand in the DFT code, with the same PAW files. A threshold shift is the vacuum step of a blank, which is the same stack with a layer of HfO₂, less this stack's.", "check_against_measurements": "This method missed its check: for six elements, differences between mean shifts were 0.32 V off, where 0.25 was allowed and predicting no change gives 0.44. That supports a large change's direction, and not its size. The other quantities are unchecked. No measured shift was compared for Te.", "limits": "There is no silicon channel, gate metal or fixed charge, and the layer was put at the interface by hand. The potentials have no explicit long-range electrostatics. PET-MAD's energies favour large dipoles more than r²SCAN's do, so it probably exaggerates differences between layers. The slab's free faces can set its gap. The melt's height is fixed by an assumed volume for each oxide, which the added thickness mostly repeats.", "note": "This is one small glass. Its step scatters from glass to glass by 0.6 to 1.2 V, depending on the layer, so only the mean of many is a prediction. A state's shares are as the DFT code divides it among the atoms, and another division would give other shares.", "zero_of_the_shifts": "The blank only adds HfO₂ to HfO₂, which should shift nothing, yet its vacuum step lies 0.26 ± 0.05 V from that of the stack with no layer, for an unknown cause. So the zero of these shifts is unsure by about that much, and those from the blank were mostly more negative than the measured ones.", "threshold_shift_of_all_cells_V": {"mean": -0.907, "standard_error": 0.072, "cells": 128, "mean_from_the_stack_with_no_layer": -0.642}, "r2SCAN": {"vacuum_step_hafnia_less_silica_eV": -0.998, "slab_gap_eV": 3.257, "highest_filled_state_shares": {"Si": 0.0, "O": 0.78, "Hf": 0.04, "Te": 0.19}, "lowest_empty_state_shares": {"Si": 0.0, "O": 0.45, "Hf": 0.09, "Te": 0.46}, "threshold_shift_V": -0.398, "largest_force_left_eV_per_angstrom": 0.054, "dopants": {"Te": {"effective_coordination_number": 3.41, "oxygen_bond_angstrom": 1.927, "share_of_its_oxygens_on_Si": 0.26, "share_of_its_oxygens_on_Hf": 0.59}}, "Si_O_Si_bridges": 44, "oxygens_on_one_Si": 8, "O_O_bonds": 0}, "structure_from_the_learned_potentials": {"cell_angstrom": [10.5, 10.5, 30.0], "elements": "Si O O Si O O O O O O O O O O Si O O O O Si O Si O Si O O O Si O O Si O Si Si O O O O O Si O O Si Si Si Si Si O O O O O O Si Si O O O Si Si Si Si O O O O O O Si Si O O O O Hf O O Hf Hf O O Hf O O O O O Hf Hf O O Hf Hf O O Hf O O O O O Hf O O O Hf Hf Hf O O Hf O O O Hf O O O O O O O O Hf O Hf Hf Hf Hf O O O O O O O O Hf Hf Hf Hf O O O Te O O Te O O O O O O Te Te Te O O Te Te Te O O O O O O", "tags": "100111110011010010000000101011011001100100010100000110010011110011111001221221222221111112221121211121212221121212221122112211212111221212221111111111111111111111111111", "positions_angstrom": [[5.422, 5.158, 9.909], [6.033, 1.217, 6.292], [3.886, 8.082, 8.608], [2.889, 3.361, 10.982], [1.12, 0.989, 12.008], [0.796, 6.51, 11.815], [2.807, 2.074, 10.001], [6.767, 4.3, 10.322], [4.447, 2.524, 8.018], [1.002, 2.716, 5.255], [2.994, 2.757, 12.511], [8.191, 2.589, 11.744], [8.086, 0.843, 7.978], [1.588, 7.951, 9.802], [3.244, 1.565, 8.548], [6.092, 9.52, 7.824], [1.429, 4.085, 11.106], [9.304, 9.105, 8.026], [6.905, 5.936, 6.02], [1.547, 9.244, 5.859], [5.449, 5.414, 8.271], [9.769, 4.477, 8.488], [0.288, 3.91, 7.387], [2.596, 6.413, 5.982], [7.774, 9.623, 10.09], [10.462, 9.365, 5.58], [9.964, 0.39, 10.012], [6.982, 0.121, 6.994], [6.462, 1.333, 19.16], [4.091, 4.316, 10.46], [2.14, 1.703, 5.87], [9.266, 4.873, 11.453], [3.575, 8.014, 13.601], [4.805, 9.402, 8.795], [7.857, 9.764, 5.926], [9.02, 3.365, 9.367], [2.793, 8.196, 12.186], [8.753, 5.523, 7.797], [1.642, 5.239, 5.384], [1.764, 1.893, 13.188], [5.622, 3.816, 6.119], [9.032, 7.354, 5.963], [8.516, 5.862, 6.233], [7.806, 1.318, 12.633], [4.952, 2.414, 6.468], [10.351, 0.092, 11.581], [9.152, 8.893, 6.391], [4.192, 6.049, 5.962], [2.104, 0.169, 5.318], [2.278, 7.878, 5.277], [9.487, 4.816, 5.372], [4.782, 6.915, 13.489], [0.286, 9.052, 11.776], [5.515, 5.344, 6.635], [2.284, 7.912, 8.359], [5.171, 9.578, 10.34], [2.138, 6.531, 7.537], [2.01, 1.713, 7.506], [8.812, 10.28, 9.033], [1.403, 7.958, 11.398], [0.305, 5.24, 10.965], [8.233, 3.801, 10.727], [3.814, 0.082, 8.386], [1.738, 9.137, 7.462], [0.157, 5.488, 9.4], [9.109, 0.35, 12.615], [7.517, 7.394, 14.35], [2.527, 7.626, 14.76], [6.551, 9.674, 11.143], [0.465, 4.179, 5.797], [3.65, 2.209, 5.52], [8.32, 10.361, 17.731], [7.348, 10.085, 24.679], [2.1, 3.074, 24.696], [7.598, 8.129, 20.565], [2.1, 10.079, 24.684], [4.543, 6.571, 24.745], [10.324, 6.562, 19.296], [5.972, 3.074, 23.205], [9.787, 3.078, 24.742], [7.347, 3.082, 24.672], [0.727, 10.08, 23.212], [9.789, 6.582, 24.736], [2.411, 1.006, 14.375], [0.531, 2.671, 13.879], [8.71, 9.843, 20.802], [3.975, 1.259, 19.113], [8.043, 4.308, 17.163], [10.346, 3.072, 19.399], [2.1, 6.582, 24.695], [4.543, 3.069, 24.74], [0.729, 3.081, 23.221], [2.316, 4.858, 20.686], [7.361, 1.796, 14.122], [10.112, 4.829, 22.927], [1.672, 6.483, 16.152], [2.136, 8.327, 22.732], [1.033, 10.13, 20.929], [6.268, 10.091, 21.13], [1.151, 4.832, 19.121], [7.384, 8.329, 22.727], [10.068, 9.817, 19.174], [10.11, 8.33, 22.921], [8.867, 6.466, 20.815], [2.139, 4.832, 22.739], [8.642, 8.33, 24.309], [3.392, 1.322, 24.318], [7.867, 1.236, 20.692], [3.739, 8.623, 18.787], [7.386, 4.837, 22.723], [5.113, 10.108, 19.539], [4.543, 10.072, 24.743], [6.488, 3.341, 16.275], [9.789, 10.08, 24.735], [8.639, 1.329, 24.306], [7.383, 1.33, 22.721], [1.406, 1.866, 18.962], [6.31, 6.493, 21.055], [10.111, 1.333, 22.922], [4.856, 1.323, 22.921], [7.839, 6.224, 16.725], [6.428, 4.511, 13.657], [4.861, 4.826, 22.93], [3.392, 8.321, 24.318], [6.144, 3.092, 20.98], [7.641, 4.858, 20.574], [8.639, 4.829, 24.31], [2.331, 8.452, 20.596], [5.973, 10.075, 23.21], [1.049, 3.126, 21.149], [3.57, 3.282, 20.53], [6.214, 8.429, 19.069], [2.136, 1.334, 22.733], [4.859, 8.323, 22.927], [4.818, 0.997, 15.966], [7.349, 6.581, 24.688], [9.172, 4.119, 15.405], [0.73, 6.58, 23.218], [5.978, 6.576, 23.215], [3.395, 4.823, 24.323], [2.398, 1.394, 20.533], [1.096, 6.616, 21.081], [9.158, 4.824, 18.874], [0.072, 6.755, 17.248], [8.807, 7.499, 15.739], [3.53, 6.512, 20.195], [8.745, 3.154, 20.83], [5.839, 2.994, 14.544], [9.3, 2.613, 17.528], [4.22, 9.458, 14.078], [1.026, 8.319, 19.131], [6.656, 8.528, 12.244], [5.514, 6.5, 10.797], [6.702, 4.459, 18.79], [10.468, 4.557, 14.172], [4.627, 6.917, 18.621], [9.325, 0.896, 16.569], [9.579, 1.229, 19.66], [8.973, 8.107, 18.984], [3.424, 10.422, 15.56], [5.176, 2.888, 19.253], [6.506, 6.66, 12.673], [0.344, 0.014, 17.251], [10.245, 6.674, 14.752], [3.566, 10.06, 20.865], [1.505, 4.718, 15.302], [6.552, 0.588, 11.931], [3.231, 6.366, 17.384]]}, "structure_after_r2SCAN": {"cell_angstrom": [10.5, 10.5, 30.0], "elements": "Si O O Si O O O O O O O O O O Si O O O O Si O Si O Si O O O Si O O Si O Si Si O O O O O Si O O Si Si Si Si Si O O O O O O Si Si O O O Si Si Si Si O O O O O O Si Si O O O O Hf O O Hf Hf O O Hf O O O O O Hf Hf O O Hf Hf O O Hf O O O O O Hf O O O Hf Hf Hf O O Hf O O O Hf O O O O O O O O Hf O Hf Hf Hf Hf O O O O O O O O Hf Hf Hf Hf O O O Te O O Te O O O O O O Te Te Te O O Te Te Te O O O O O O", "tags": "100111110011010010000000101011011001100100010100000110010011110011111001221221222221111112221121211121212221121212221122112211212111221212221111111111111111111111111111", "positions_angstrom": [[5.431, 5.123, 9.898], [6.033, 1.217, 6.292], [3.886, 8.082, 8.608], [2.9, 3.344, 10.98], [1.21, 0.919, 12.01], [0.798, 6.466, 11.812], [2.813, 2.054, 10.003], [6.762, 4.245, 10.309], [4.447, 2.524, 8.018], [1.002, 2.716, 5.255], [3.045, 2.743, 12.498], [8.164, 2.487, 11.671], [8.086, 0.843, 7.978], [1.59, 7.926, 9.798], [3.244, 1.565, 8.548], [6.092, 9.52, 7.824], [1.431, 4.042, 11.1], [9.304, 9.105, 8.026], [6.905, 5.936, 6.02], [1.547, 9.244, 5.859], [5.449, 5.414, 8.271], [9.769, 4.477, 8.488], [0.288, 3.91, 7.387], [2.596, 6.413, 5.982], [7.798, 9.633, 10.094], [10.462, 9.365, 5.58], [10.016, 0.359, 10.006], [6.982, 0.121, 6.994], [6.742, 1.257, 19.128], [4.085, 4.308, 10.434], [2.14, 1.703, 5.87], [9.269, 4.79, 11.464], [3.649, 7.9, 13.558], [4.805, 9.402, 8.795], [7.857, 9.764, 5.926], [9.017, 3.346, 9.34], [2.846, 8.102, 12.155], [8.753, 5.523, 7.797], [1.642, 5.239, 5.384], [1.897, 1.789, 13.197], [5.622, 3.816, 6.119], [9.032, 7.354, 5.963], [8.516, 5.862, 6.233], [7.856, 1.249, 12.634], [4.952, 2.414, 6.468], [10.423, 0.053, 11.572], [9.152, 8.893, 6.391], [4.192, 6.049, 5.962], [2.104, 0.169, 5.318], [2.278, 7.878, 5.277], [9.487, 4.816, 5.372], [4.853, 6.801, 13.434], [0.332, 9.008, 11.786], [5.515, 5.344, 6.635], [2.284, 7.912, 8.359], [5.2, 9.555, 10.339], [2.138, 6.531, 7.537], [2.01, 1.713, 7.506], [8.831, 10.286, 9.036], [1.432, 7.9, 11.399], [0.298, 5.192, 10.979], [8.23, 3.741, 10.713], [3.814, 0.082, 8.386], [1.738, 9.137, 7.462], [0.146, 5.47, 9.418], [9.182, 0.318, 12.598], [7.619, 7.25, 14.296], [2.597, 7.493, 14.702], [6.579, 9.616, 11.151], [0.465, 4.179, 5.797], [3.65, 2.209, 5.52], [8.588, 10.274, 17.693], [7.664, 10.0, 24.663], [2.416, 2.989, 24.68], [7.886, 8.051, 20.546], [2.416, 9.994, 24.668], [4.86, 6.486, 24.729], [10.604, 6.482, 19.278], [6.289, 2.989, 23.188], [10.104, 2.993, 24.726], [7.664, 2.996, 24.656], [1.044, 9.994, 23.196], [10.105, 6.496, 24.72], [2.67, 0.909, 14.304], [0.674, 2.507, 13.97], [9.01, 9.766, 20.779], [4.264, 1.186, 19.142], [8.278, 4.227, 17.17], [10.625, 2.984, 19.374], [2.416, 6.496, 24.678], [4.86, 2.984, 24.724], [1.046, 2.995, 23.205], [2.608, 4.77, 20.664], [7.482, 1.734, 14.134], [10.429, 4.744, 22.911], [1.852, 6.351, 16.146], [2.452, 8.242, 22.716], [1.338, 10.05, 20.905], [6.57, 10.024, 21.101], [1.439, 4.746, 19.097], [7.701, 8.243, 22.711], [10.343, 9.739, 19.146], [10.427, 8.245, 22.905], [9.174, 6.388, 20.806], [2.455, 4.746, 22.723], [8.959, 8.244, 24.293], [3.708, 1.236, 24.301], [8.143, 1.161, 20.671], [4.007, 8.56, 18.708], [7.702, 4.752, 22.707], [5.402, 10.024, 19.514], [4.859, 9.986, 24.727], [6.708, 3.243, 16.31], [10.105, 9.994, 24.719], [8.955, 1.244, 24.29], [7.699, 1.245, 22.705], [1.688, 1.768, 18.948], [6.618, 6.404, 21.052], [10.428, 1.247, 22.906], [5.172, 1.237, 22.905], [8.031, 6.134, 16.7], [6.471, 4.362, 13.664], [5.178, 4.74, 22.914], [3.708, 8.236, 24.302], [6.445, 2.988, 20.956], [7.937, 4.785, 20.566], [8.956, 4.744, 24.293], [2.614, 8.367, 20.57], [6.29, 9.99, 23.194], [1.354, 3.045, 21.12], [3.885, 3.213, 20.52], [6.475, 8.327, 19.077], [2.452, 1.249, 22.717], [5.176, 8.238, 22.911], [4.972, 0.725, 16.027], [7.666, 6.495, 24.672], [9.299, 3.997, 15.351], [1.046, 6.495, 23.202], [6.295, 6.49, 23.199], [3.711, 4.737, 24.307], [2.682, 1.306, 20.516], [1.418, 6.534, 21.055], [9.431, 4.75, 18.847], [0.294, 6.673, 17.236], [8.926, 7.387, 15.638], [3.844, 6.414, 20.113], [9.045, 3.077, 20.812], [5.971, 2.888, 14.626], [9.57, 2.538, 17.502], [4.323, 9.308, 14.066], [1.308, 8.243, 19.104], [6.743, 8.42, 12.194], [5.552, 6.465, 10.776], [6.972, 4.381, 18.798], [10.642, 4.4, 14.179], [4.866, 6.857, 18.523], [9.569, 0.821, 16.542], [9.845, 1.149, 19.626], [9.25, 8.028, 18.97], [3.532, 10.26, 15.551], [5.452, 2.805, 19.235], [6.559, 6.571, 12.608], [0.596, -0.033, 17.204], [10.363, 6.51, 14.726], [3.875, 9.939, 20.845], [1.634, 4.565, 15.347], [6.579, 0.482, 12.015], [3.453, 6.309, 17.313]]}, "run_times": ["melt and quench of 2 cells with the learned potential PET-MAD, 64 runs (168 atoms): 2,813 to 6,024 s each on 4 vCPUs (AMD EPYC, Intel Xeon).", "r²SCAN relaxation, 128 runs (168 atoms): 122 to 810 s each on 16 vCPUs (AMD EPYC, Intel Xeon).", "HSE06 single point, 4 runs (168 atoms): 427 to 714 s each on 16 vCPUs (AMD EPYC, Intel Xeon)."]}